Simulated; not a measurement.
{"formula": "SrEuSi2N4", "space_group": "I-4", "property": "relaxed structure and formation energy", "method": {"name": "r²SCAN", "program": "dft", "known_error": "On compounds other than oxides and halides in our tests, it missed measured formation enthalpies by 0.06 eV per atom and volumes by 1.6% on average. Its competing phases and elements may have used any of our builds. Put on one zero, their energies agreed within 0.13 meV per atom in nine of ten, but about one magnetic run in fifty ended in another state."}, "notes": ["A learned potential took the relaxation's first steps, and DFT finished it. No distortion of lower symmetry was looked for, except any that an order of spins or orbitals brings, so the crystal may be unstable against one.", "The hull is built from a list of measured and predicted phases of these elements, in the same method. Most of those were relaxed by a learned potential and then loosely by DFT, which in a few left the potential's cell as it was.", "A label such as Si1 counts that element's sites, in the structure's order.", "Our list of phases has no other structure of this formula, so none was compared.", "r²SCAN can make the volume of a compound of divalent Eu 5% too small.", "r²SCAN can choose the wrong magnetic order, or give one to a crystal that really has none."], "values": {"formation_energy_eV_per_atom": -1.331, "energy_above_hull_meV_per_atom": 59, "cohesive_energy_eV_per_atom": 5.39, "band_gap_eV": 1.26, "gap_is_direct": false, "least_direct_gap_eV": 1.29, "density_g_per_cm3": 5.61, "volume_Å3_per_atom": 13.03, "magnetic_order": "ferromagnetic", "kind_of_order_is_decided_in_this_method": true, "net_moment_μB_per_formula_unit": 7.0, "dimensions_of_bonding": 3, "is_polar": false, "nearest_neighbours_Å": {"Si–N": 1.75, "Eu–N": 2.59, "Sr–N": 2.6}, "neighbours": {"Sr": "8 N (4 at 2.60 and 4 at 3.07 Å)", "Eu": "8 N (4 at 2.59 and 4 at 3.08 Å)", "Si1": "4 N at 1.75 Å [SiN₄ tetrahedron, angles 105 to 119°]", "Si2": "4 N at 1.75 Å [SiN₄ tetrahedron, angles 105 to 119°]", "N": "2 Si at 1.75 Å (135° apart), 2 Eu at 2.59 and 3.08 Å and 2 Sr at 2.60 and 3.07 Å"}, "shortest_distances_of_other_pairs_Å": {"Sr–Eu": 3.24, "Sr–Si": 3.24, "Eu–Si": 3.24, "Si–Si": 3.24}, "lowest_mixture_of_other_formulas": [{"formula": "Eu2SiN3", "space_group": "Cmce", "share_of_atoms": 0.346, "formation_energy_eV_per_atom": -1.427, "structure_is_from": "the Materials Project"}, {"formula": "SrSiN2", "space_group": "P2_1/c", "share_of_atoms": 0.346, "formation_energy_eV_per_atom": -1.391, "structure_is_from": "the Materials Project"}, {"formula": "Sr2Si5N8", "space_group": "Pmn2_1", "share_of_atoms": 0.288, "formation_energy_eV_per_atom": -1.392, "structure_is_from": "the Materials Project"}, {"formula": "EuSi", "space_group": "Cmcm", "share_of_atoms": 0.019, "formation_energy_eV_per_atom": -0.677, "structure_is_from": "the Materials Project"}], "energy_above_that_mixture_meV_per_atom": 59}, "structure": {"cell": {"a": 5.404, "c": 7.137}, "sites": [["Sr", "2a", 0, 0, 0], ["Eu", "2c", 0, 0.5, 0.25], ["Si", "2b", 0, 0, 0.5], ["Si", "2d", 0, 0.5, 0.75], ["N", "8g", 0.1243, 0.2495, 0.6253]], "relaxed_in": "r²SCAN", "before_relaxation": {"source": "a calculated one from the Open Quantum Materials Database", "space_group": "I-4", "cell": {"a": 5.393, "c": 7.01}, "sites": [["Sr", "2a", 0, 0, 0], ["Eu", "2c", 0, 0.5, 0.25], ["Si", "2b", 0, 0, 0.5], ["Si", "2d", 0, 0.5, 0.75], ["N", "8g", 0.1309, 0.2483, 0.6263]]}}, "notes_on_the_results": {"notes": ["Through its 8 N, Sr shares faces with 4 Eu, edges with 6 Si, and corners with 8 Sr, 4 Eu and 4 Si. Through its 8 N, Eu shares faces with 4 Sr, edges with 6 Si, and corners with 4 Sr, 8 Eu and 4 Si. Through its 4 N, Si1 shares edges with 2 Sr and 4 Eu, and corners with 4 Sr and 4 Si (Si–N–Si 135°). Through its 4 N, Si2 shares edges with 4 Sr and 2 Eu, and corners with 4 Eu and 4 Si (Si–N–Si 135°).", "The formation energy is relative to fcc Sr (ferromagnetic in r²SCAN, unlike the real metal; the moments lower that metal by about 8 meV per Sr atom), distorted bcc Eu (antiferromagnetic in r²SCAN), diamond Si and N₂ molecules.", "The band gap is indirect, from the zone-boundary point k = (0.5, 0.5, 0) to a point near k = (0.37, 0.37, 0.5). Both edges of the gap belong to the majority spin. The least direct gap within one spin lies at a point near k = (0.41, 0.41, 0.48). r²SCAN puts europium's filled 4f states too high, so the real gap may be much wider than r²SCAN's. Here k is in the reciprocal axes of the conventional cell."]}, "run_times": {"relaxation_and_ground_state": ["The learned potential PET-OMat, first guess at the structure, which DFT may not use (8 atoms): 6 s on 4 vCPUs (AMD EPYC).", "r²SCAN single point, 9 runs (spin-polarised): from 6 s (8 atoms, 108 k-points) to 29 s (8 atoms, 8×8×8 k-mesh) on 4 vCPUs, summing to 2.4 min.", "r²SCAN single point, 5 runs (spin-polarised): from 10 s (16 atoms, 64 k-points, light settings) to 55 s (32 atoms, 128 k-points) on 16 vCPUs, summing to 2.5 min.", "r²SCAN relaxation (8 atoms, 108 k-points, spin-polarised, 5 steps): 9 s on 4 vCPUs (AMD EPYC).", "r²SCAN single point with band energies (8 atoms, 8×8×8 k-mesh, bands at 78 k-points, spin-polarised): 26 s on 16 vCPUs (Intel Xeon).", "r²SCAN single point with band energies (8 atoms, 8×8×8 k-mesh, bands at 21 k-points, spin-polarised): 36 s on 4 vCPUs (Intel Xeon).", "Together these used 60 vCPU-minutes."]}}